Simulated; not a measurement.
{"formula": "Fe7Ge3", "space_group": "C2/m", "property": "relaxed structure and formation energy", "method": {"name": "r²SCAN", "program": "dft", "known_error": "On magnetic metals in our tests, it missed measured formation enthalpies by 0.08 eV per atom and volumes by 2% on average. Its competing phases and elements may have used one too. Put on one zero, their energies agreed within 0.13 meV per atom in nine of ten, but about one magnetic run in fifty ended in another state."}, "notes": ["A learned potential took the relaxation's first steps, and DFT finished it. No distortion of lower symmetry was looked for, except any that an order of spins or orbitals brings, so the crystal may be unstable against one.", "The hull is built from a list of measured and predicted phases of these elements, in the same method. Most of those were relaxed by a learned potential and then loosely by DFT, which in a few left the potential's cell as it was.", "In our tests the cohesive energies of 22 transition metals missed by 0.4 eV per atom on average, and a compound carries its elements' errors in proportion.", "The states at the Fermi level are averaged over about 0.1 eV.", "A label such as Fe1 counts that element's sites, in the structure's order.", "The formation energy is relative to ferromagnetic bcc Fe and diamond Ge.", "Our list of phases has no other structure of this formula, so none was compared.", "r²SCAN puts the magnetic metals Cr, Fe and Co too low in energy beside many of their compounds, so one that has been made can seem unstable, most of all where that element is among its competing phases. In our tests, the formation energies of CoSb, Co₂P, Zr₂Co, HfCo₂, FeGe, FeSi and Cr₃Si lay about 0.1 to 0.2 eV per atom above measured ones, but those of Pt's alloys with Cr or Fe (CrPt₃, FePt, FePt₃ and Fe₃Pt) lay about as far below.", "r²SCAN can give a metal moments that are too large, or that the real one lacks, and can choose the wrong order."], "caution": "Some of these results are doubtful; see the notes after them.", "values": {"formation_energy_eV_per_atom": -0.009, "energy_above_hull_meV_per_atom": 61, "cohesive_energy_eV_per_atom": 4.44, "band_gap_eV": 0.0, "states_at_fermi_level_per_eV_per_atom": 0.51, "unenhanced_sommerfeld_coefficient_mJ_per_K2_per_mol_of_atoms": 1.2, "density_g_per_cm3": 8.05, "volume_Å3_per_atom": 12.56, "magnetic_order": "ferromagnetic", "kind_of_order_is_decided_in_this_method": true, "net_moment_μB_per_formula_unit": 18.44, "dimensions_of_bonding": 3, "is_polar": false, "nearest_neighbours_Å": {"Fe–Ge": 2.51}, "neighbours": {"Fe1": "4 Ge (2 at 2.54 and 2 at 2.63 Å) and 8 Fe (4 at 2.60 and 4 at 2.61 Å) [cuboctahedron]", "Fe2": "5 Ge at 2.51 to 2.72 Å and 7 Fe at 2.60 to 2.73 Å [cuboctahedron]", "Fe3": "4 Ge (2 at 2.55 and 2 at 2.57 Å) and 8 Fe at 2.60 to 2.67 Å [cuboctahedron]", "Fe4": "5 Ge (2 at 2.59, 2 at 2.64 and 1 at 2.67 Å) and 7 Fe at 2.60 to 2.64 Å [cuboctahedron]", "Ge1": "12 Fe at 2.57 to 2.64 Å [cuboctahedron]", "Ge2": "10 Fe at 2.51 to 2.72 Å and 2 Ge at 2.90 Å [cuboctahedron]"}, "lowest_mixture_of_other_formulas": [{"formula": "Fe3Ge", "space_group": "Pm-3m", "share_of_atoms": 0.933, "formation_energy_eV_per_atom": -0.075, "structure_is_from": "the Materials Project"}, {"formula": "Ge", "share_of_atoms": 0.067}], "energy_above_that_mixture_meV_per_atom": 61}, "structure": {"cell": {"a": 13.385, "b": 3.663, "c": 5.261, "beta": 103.15}, "sites": [["Fe", "2a", 0, 0, 0], ["Fe", "4i", 0.1992, 0, 0.6162], ["Fe", "4i", 0.4031, 0, 0.69], ["Fe", "4i", 0.3974, 0, 0.1846], ["Ge", "2c", 0, 0, 0.5], ["Ge", "4i", 0.1944, 0, 0.1306]], "relaxed_in": "r²SCAN", "before_relaxation": {"source": "a calculated one from the Alexandria database", "space_group": "C2/m", "cell": {"a": 12.612, "b": 4.002, "c": 5.005, "beta": 108.52}, "sites": [["Fe", "2a", 0, 0, 0], ["Fe", "4i", 0.1965, 0, 0.7641], ["Fe", "4i", 0.3951, 0, 0.6069], ["Fe", "4i", 0.4007, 0, 0.1052], ["Ge", "2c", 0, 0, 0.5], ["Ge", "4i", 0.1996, 0, 0.2568]]}}, "notes_on_the_results": {"notes": ["The crystal's relaxation moved far from the starting structure."]}, "run_times": {"relaxation_and_ground_state": ["The learned potential PET-OMat, first guess at the structure, which DFT may not use (10 atoms): 8 s on 4 vCPUs (Intel Xeon).", "r²SCAN single point, 2 runs (10 atoms): 21 s (80 k-points, spin-polarised) and 22 s (405 k-points, light settings) on 4 vCPUs (AMD EPYC).", "r²SCAN single point, 51 runs (spin-polarised): from 6 s (10 atoms, 405 k-points, light settings) to 33 s (20 atoms, 216 k-points, light settings) on 16 vCPUs (AMD EPYC), summing to 15 min.", "r²SCAN relaxation, 6 runs (spin-polarised): from 22 s (10 atoms, 336 k-points, 5 steps) to 64 s (20 atoms, 160 k-points, 11 steps) on 16 vCPUs (AMD EPYC), summing to 4.5 min.", "r²SCAN single point with band energies (10 atoms, 756 k-points, bands at 432 k-points, spin-polarised): 37 s on 16 vCPUs (AMD EPYC).", "Together these used 5.3 vCPU-hours."]}}